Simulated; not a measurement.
{"formula": "MgZn2O3", "space_group": "Immm", "property": "Seebeck coefficient against doping and temperature", "of": {"carriers": "electrons"}, "method": {"name": "Boltzmann equation at a constant relaxation time, on HSE06's bands with spin–orbit coupling, as our own script fitted them to its levels and r²SCAN's", "program": "The DFT code and BoltzTraP2 26.3.1", "known_error": "In our only tests with gaps over 1 eV in r²SCAN, on three oxides and TiCoSb, whose gaps reach 2.2 eV, it fell short of all 14 measured coefficients, typically by a third."}, "notes": ["BoltzTraP2 interpolated the bands from 627 k-points that symmetry leaves distinct, and misses further points near the edges by about 1 meV.", "Each mass is that of one parabolic band with as many electrons and the same conductivity or Seebeck coefficient.", "The values without an axis are for grains of all orientations side by side.", "While one sign of carrier conducts, the coefficient depends on how the relaxation time changes with energy, and not on its length. The second set of values has scattering in proportion to the density of states, which in doped crystals missed measurements by more, nearly always falling short, and sometimes had the wrong sign.", "The highest power factor is sought among the dopings of 10¹⁷ to 10²¹ per cm³ that give the coefficient the carriers' own sign, and leave the Fermi level within 0.5 eV of the gap.", "Doping only moves the Fermi level in the static crystal's bands, which is crude at 10²¹ per cm³. Phonon drag and polarons are left out, and whether the crystal can be so doped or so heated isn't calculated.", "The remaining notes are on the crystal's structure and ground state.", "The gap of an oxide of Zn, Cd, In or tetravalent Sn in r²SCAN is often half the real one."], "caution": "Some of these results are doubtful; see the notes after them.", "structure": {"cell": {"a": 3.007, "b": 4.246, "c": 9.005}, "sites": [["Mg", "2a", 0, 0, 0], ["Zn", "4i", 0, 0, 0.3324], ["O", "2d", 0.5, 0, 0.5], ["O", "4j", 0.5, 0, 0.1633]], "relaxed_in": "r²SCAN", "starting_structure": "a calculated one from the Alexandria database"}, "values": {"net_doping_per_cm3": [1e+18, 1e+19, 1e+20, 1e+21], "seebeck_coefficient_microvolt_per_K": {"300 K": [-326, -146, -39, null], "600 K": [-416, -224, -76, null], "900 K": [-469, -275, -108, null]}, "seebeck_coefficient_with_scattering_by_density_of_states_microvolt_per_K": {"300 K": [-278, -109, -22, null], "600 K": [-367, -180, -46, null], "900 K": [-419, -226, -70, null]}, "seebeck_coefficient_by_axis_microvolt_per_K": {"a": {"300 K": [-326, -145, -39, null], "600 K": [-415, -224, -76, null], "900 K": [-469, -274, -108, null]}, "b": {"300 K": [-326, -146, -39, null], "600 K": [-416, -225, -76, null], "900 K": [-470, -275, -108, null]}, "c": {"300 K": [-326, -146, -39, null], "600 K": [-416, -224, -76, null], "900 K": [-469, -274, -108, null]}}, "conductivity_over_relaxation_time_1e18_per_ohm_m_s": {"300 K": [0.1, 1.0, 9.3, null], "600 K": [0.099, 0.99, 9.2, null], "900 K": [0.097, 0.96, 9.1, null]}, "conductivity_over_relaxation_time_by_axis_1e18_per_ohm_m_s": {"a": {"300 K": [0.1, 1.0, 9.4, null], "600 K": [0.1, 1.0, 9.3, null], "900 K": [0.098, 0.97, 9.2, null]}, "b": {"300 K": [0.1, 1.0, 9.3, null], "600 K": [0.099, 0.98, 9.2, null], "900 K": [0.096, 0.96, 9.0, null]}, "c": {"300 K": [0.1, 1.0, 9.2, null], "600 K": [0.098, 0.98, 9.1, null], "900 K": [0.096, 0.95, 9.0, null]}}, "fermi_level_above_the_conduction_band_bottom_eV": {"300 K": [-0.03, 0.05, 0.27, null], "600 K": [-0.12, 0.02, 0.27, null], "900 K": [-0.23, -0.04, 0.25, null]}, "conductivity_mass_in_electron_masses": {"300 K": [0.28, 0.28, 0.3, null], "600 K": [0.28, 0.29, 0.31, null], "900 K": [0.29, 0.29, 0.31, null]}, "seebeck_mass_in_electron_masses": {"300 K": [0.27, 0.27, 0.28, null], "600 K": [0.27, 0.27, 0.28, null], "900 K": [0.28, 0.28, 0.28, null]}, "highest_power_factor_over_relaxation_time_1e10_W_per_m_K2_s": {"300 K": 2.2, "600 K": 6.0, "900 K": 11}, "doping_at_that_power_factor_per_cm3": {"300 K": 1e+19, "600 K": 4e+19, "900 K": 7e+19}, "seebeck_coefficient_at_that_power_factor_microvolt_per_K": {"300 K": -130, "600 K": -132, "900 K": -134}, "gap_of_these_bands_eV": 3.55}, "ground_state": {"method": "r²SCAN", "program": "dft", "energy_above_hull_meV_per_atom": 65, "magnetic_order": "none"}, "notes_on_the_results": {"notes": ["The bands are r²SCAN's, corrected by a fit to HSE06's own levels at 69 k-points. Near the edges the fit misses a point that is left out of it by about 2 meV, on average.", "The bands have a gap of 3.55 eV, against a gap of 2.41 eV in r²SCAN with spin–orbit coupling.", "Within 0.3 eV of their bottom, the conduction bands have minima at Γ (one valley).", "A null Seebeck coefficient at one doping is where the Fermi level would lie over 0.5 eV beyond the gap, which wasn't calculated.", "The remaining notes are on the crystal's structure and ground state.", "Another structure of this formula, one from Alexandria in space group Cc, lies 18 meV per atom below the crystal."]}, "run_times": {"this_property": ["r²SCAN+SOC single point with band energies, 5 runs (6 atoms, 144 k-points): from 6 s (bands at 148 k-points) to 10 s (bands at 147 k-points) on 16 vCPUs (Intel Xeon), summing to 41 s.", "r²SCAN+SOC single point with band energies, 3 runs (6 atoms, 144 k-points): from 11 s (bands at 21 k-points) to 22 s (bands at 40 k-points) on 4 vCPUs (Intel Xeon), summing to 44 s.", "Gaussian-process model of a hybrid's correction to the bands, 3 runs: 1 to 2 s each on 4 vCPUs (AMD EPYC), summing to 4 s.", "HSE06+SOC single point with band energies, 2 runs (6 atoms, 72 k-points, light settings): 18 s (bands at 28 k-points) and 27 s (bands at 20 k-points) on 16 vCPUs (Intel Xeon).", "BoltzTraP2, band interpolation and Boltzmann transport (6 atoms, 5 bands, 627 irreducible k-points): 8 s on 4 vCPUs (AMD EPYC).", "BoltzTraP2, band interpolation and search for valleys (6 atoms, 5 bands, 627 irreducible k-points): 6 s on 4 vCPUs (AMD EPYC).", "Together these used 27 vCPU-minutes."]}}